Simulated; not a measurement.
{"formula": "Sc6GaBi2", "space_group": "P-62m", "property": "relaxed structure and formation energy", "method": {"name": "r²SCAN", "program": "dft", "known_error": "On compounds other than oxides and halides in our tests, it missed measured formation enthalpies by 0.06 eV per atom and volumes by 1.6% on average. Its competing phases and elements may have used any of our builds. Put on one zero, their energies agreed within 0.13 meV per atom in nine of ten, but about one magnetic run in fifty ended in another state."}, "notes": ["A learned potential took the relaxation's first steps, and DFT finished it. No distortion of lower symmetry was looked for, except any that an order of spins or orbitals brings, so the crystal may be unstable against one.", "The values with spin–orbit coupling rest on a further run, with no atom moved and the spins started along c. All the others leave it out. In our tests on four compounds of Pb, formation energies lay 0.12 eV per atom below measured enthalpies on average without the coupling, and 0.03 below with it.", "The hull is built from a list of measured and predicted phases of these elements, in the same method. Most of those were relaxed by a learned potential and then loosely by DFT, which in a few left the potential's cell as it was.", "In our tests the cohesive energies of 22 transition metals missed by 0.4 eV per atom on average, and a compound carries its elements' errors in proportion.", "Without spin–orbit coupling, which lowers free atoms of Tl, Pb, Bi and Po, the cohesive energy is too high.", "The states at the Fermi level are averaged over about 0.1 eV.", "A label such as Sc1 counts that element's sites, in the structure's order.", "The formation energy is relative to hcp Sc (ferromagnetic in r²SCAN, unlike the real metal; the moments lower that metal by about 40 meV per Sc atom), α-Ga and rhombohedral Bi.", "Our list of phases has no other structure of this formula, so none was compared.", "r²SCAN can give a metal moments that are too large, or that the real one lacks, and can choose the wrong order."], "structure": {"cell": {"a": 7.684, "c": 4.181}, "sites": [["Sc", "3f", 0.3972, 0, 0], ["Sc", "3g", 0.7637, 0, 0.5], ["Ga", "1a", 0, 0, 0], ["Bi", "2d", "1/3", "2/3", 0.5]], "relaxed_in": "r²SCAN", "before_relaxation": {"source": "a calculated one from the Alexandria database", "space_group": "P-62m", "cell": {"a": 7.808, "c": 4.048}, "sites": [["Sc", "3f", 0.3911, 0, 0], ["Sc", "3g", 0.7581, 0, 0.5], ["Ga", "1a", 0, 0, 0], ["Bi", "2d", "1/3", "2/3", 0.5]]}}, "values": {"formation_energy_eV_per_atom": -0.629, "energy_above_hull_meV_per_atom": 0, "cohesive_energy_eV_per_atom": 4.14, "band_gap_eV": 0.0, "states_at_fermi_level_per_eV_per_atom": 0.66, "unenhanced_sommerfeld_coefficient_mJ_per_K2_per_mol_of_atoms": 1.56, "density_g_per_cm3": 5.88, "volume_Å3_per_atom": 23.75, "magnetic_order": "ferromagnetic", "kind_of_order_is_decided_in_this_method": true, "net_moment_μB_per_formula_unit": 5.85, "formation_energy_with_spin_orbit_eV_per_atom": -0.608, "band_gap_with_spin_orbit_eV": 0.0, "states_at_fermi_level_with_spin_orbit_per_eV_per_atom": 0.67, "dimensions_of_bonding": 3, "is_polar": false, "nearest_neighbours_Å": {"Sc–Ga": 2.77, "Sc–Bi": 3.0}, "neighbours": {"Sc1": "1 Ga at 3.05 Å, 4 Bi at 3.15 Å and 6 Sc (4 at 3.38 and 2 at 3.51 Å)", "Sc2": "2 Ga at 2.77 Å, 2 Bi at 3.00 Å and 8 Sc (2 at 3.15, 4 at 3.38 and 2 at 3.51 Å)", "Ga": "9 Sc (6 at 2.77 and 3 at 3.05 Å) [tricapped trigonal prism]", "Bi": "9 Sc (3 at 3.00 and 6 at 3.15 Å)"}, "lowest_mixture_of_other_formulas": [{"formula": "Sc2Bi", "space_group": "P4/nmm", "share_of_atoms": 0.667, "formation_energy_eV_per_atom": -0.66, "structure_is_by_analogy": true}, {"formula": "Sc2Ga", "space_group": "P6_3/mmc", "share_of_atoms": 0.333, "formation_energy_eV_per_atom": -0.543, "structure_is_by_analogy": true}], "energy_above_that_mixture_meV_per_atom": -7}, "run_times": {"relaxation_and_ground_state": ["The learned potential PET-MAD, first guess at the structure, which DFT may not use (9 atoms): 15 s on 4 vCPUs (AMD EPYC).", "r²SCAN single point, 10 runs (9 atoms): from 12 s (250 k-points, light settings) to 87 s (576 k-points, spin-polarised) on 4 vCPUs (AMD EPYC), summing to 7.5 min.", "r²SCAN single point, 8 runs (18 atoms, spin-polarised): from 18 s (5×5×5 k-mesh, light settings) to 1.7 min (210 k-points) on 16 vCPUs (AMD EPYC), summing to 7.4 min.", "r²SCAN relaxation, 4 runs (spin-polarised): from 29 s (9 atoms, 225 k-points, 6 steps) to 93 s (18 atoms, 135 k-points, 5 steps) on 16 vCPUs (AMD EPYC), summing to 4.5 min.", "r²SCAN single point with band energies (9 atoms, 576 k-points, bands at 120 k-points, spin-polarised): 34 s on 16 vCPUs (AMD EPYC).", "r²SCAN single point with density of states (9 atoms, 112 k-points, 896-point k-mesh for the density of states, spin-polarised): 17 s on 16 vCPUs (AMD EPYC).", "r²SCAN+SOC single point with density of states (9 atoms, 112 k-points, 896-point k-mesh for the density of states): 49 s on 16 vCPUs (AMD EPYC).", "Together these used 4.1 vCPU-hours."]}}